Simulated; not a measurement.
{"formula": "Sc2TiGa9", "space_group": "P4/mmm", "property": "relaxed structure and formation energy", "method": {"name": "r²SCAN", "program": "dft", "known_error": "On alloys and other crystals with few anions or none in our tests, it missed measured formation enthalpies by 0.05 eV per atom and volumes by 1.5% on average. Its competing phases and elements may have used any of our builds. Put on one zero, their energies agreed within 0.13 meV per atom in nine of ten, but about one magnetic run in fifty ended in another state."}, "notes": ["A learned potential took the relaxation's first steps, and DFT finished it. No distortion of lower symmetry was looked for, except any that an order of spins or orbitals brings, so the crystal may be unstable against one.", "The hull is built from a list of measured and predicted phases of these elements, in the same method. Most of those were relaxed by a learned potential and then loosely by DFT, which in a few left the potential's cell as it was.", "In our tests the cohesive energies of 22 transition metals missed by 0.4 eV per atom on average, and a compound carries its elements' errors in proportion.", "The states at the Fermi level are averaged over about 0.1 eV.", "A label such as Ga1 counts that element's sites, in the structure's order.", "The formation energy is relative to hcp Sc (ferromagnetic in r²SCAN, unlike the real metal; the moments lower that metal by about 40 meV per Sc atom), ω-Ti (lower in r²SCAN than its usual form) and α-Ga.", "Our list of phases has no other structure of this formula, so none was compared."], "structure": {"cell": {"a": 4.037, "c": 12.076}, "sites": [["Sc", "2g", 0, 0, 0.3288], ["Ti", "1a", 0, 0, 0], ["Ga", "1c", 0.5, 0.5, 0], ["Ga", "2e", 0, 0.5, 0.5], ["Ga", "2h", 0.5, 0.5, 0.3315], ["Ga", "4i", 0, 0.5, 0.1606]], "relaxed_in": "r²SCAN", "before_relaxation": {"source": "a calculated one from the Alexandria database", "space_group": "P4/mmm", "cell": {"a": 4.087, "c": 12.167}, "sites": [["Sc", "2g", 0, 0, 0.3283], ["Ti", "1a", 0, 0, 0], ["Ga", "1c", 0.5, 0.5, 0], ["Ga", "2e", 0, 0.5, 0.5], ["Ga", "2h", 0.5, 0.5, 0.332], ["Ga", "4i", 0, 0.5, 0.16]]}}, "values": {"formation_energy_eV_per_atom": -0.455, "energy_above_hull_meV_per_atom": 20, "cohesive_energy_eV_per_atom": 3.65, "band_gap_eV": 0.0, "states_at_fermi_level_per_eV_per_atom": 0.4, "unenhanced_sommerfeld_coefficient_mJ_per_K2_per_mol_of_atoms": 0.94, "density_g_per_cm3": 6.46, "volume_Å3_per_atom": 16.4, "magnetic_order": "none", "dimensions_of_bonding": 3, "is_polar": false, "nearest_neighbours_Å": {"Ga–Ga": 2.8, "Ti–Ga": 2.8, "Sc–Ga": 2.86}, "neighbours": {"Sc": "12 Ga (8 at 2.86 and 4 at 2.89 Å) [cuboctahedron]", "Ti": "12 Ga (8 at 2.80 and 4 at 2.85 Å) [cuboctahedron]", "Ga1": "8 Ga at 2.80 Å and 4 Ti at 2.85 Å [cuboctahedron]", "Ga2": "8 Ga (4 at 2.85 and 4 at 2.87 Å) and 4 Sc at 2.89 Å [cuboctahedron]", "Ga3": "4 Sc at 2.86 Å and 8 Ga (4 at 2.87 and 4 at 2.89 Å) [cuboctahedron]", "Ga4": "2 Ti at 2.80 Å, 8 Ga (2 at 2.80, 4 at 2.85 and 2 at 2.89 Å) and 2 Sc at 2.86 Å [cuboctahedron]"}, "shortest_distances_of_other_pairs_Å": {"Sc–Ti": 3.97}, "lowest_mixture_of_other_formulas": [{"formula": "ScGa3", "space_group": "Pm-3m", "share_of_atoms": 0.667, "formation_energy_eV_per_atom": -0.513, "structure_is_from": "the Materials Project"}, {"formula": "TiGa3", "space_group": "I4/mmm", "share_of_atoms": 0.333, "formation_energy_eV_per_atom": -0.397, "structure_is_from": "the Materials Project"}], "energy_above_that_mixture_meV_per_atom": 20}, "notes_on_the_results": {"notes": ["The relaxed crystal is itself among the listed phases, one from Alexandria.", "No lower state came from starting with parallel or opposed spins."]}, "run_times": {"relaxation_and_ground_state": ["The learned potential PET-MAD, first guess at the structure, which DFT may not use (12 atoms): 15 s on 4 vCPUs (AMD EPYC).", "r²SCAN single point, 5 runs (12 atoms): from 10 s (144 k-points, light settings) to 19 s (432 k-points) on 4 vCPUs (AMD EPYC), summing to 75 s.", "r²SCAN single point, 3 runs (24 atoms, 72 k-points, spin-polarised, light settings): 14 s each on 16 vCPUs (AMD EPYC), summing to 42 s.", "r²SCAN relaxation (12 atoms, 243 k-points, 5 steps): 11 s on 16 vCPUs (AMD EPYC).", "r²SCAN single point with band energies (12 atoms, 256 k-points, bands at 115 k-points): 11 s on 16 vCPUs (AMD EPYC).", "Together these used 23 vCPU-minutes."]}}